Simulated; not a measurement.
{"formula": "CaC2", "space_group": "C2/m", "property": "band gap", "method": {"name": "HSE06, without phonons or spin–orbit coupling, but for the values that name the coupling", "program": "dft", "known_error": "In our tests on 150 semiconductors to which it gave 1 to 4 eV, HSE06 missed the measured gap by 0.3 eV on average, and was up to about 1 eV too narrow in ionic ones."}, "notes": ["HSE06's band edges were sought on its k-mesh, at points where the ground state's bands lie at or near their edges, and where its own levels pointed to a narrower gap. So a place that symmetry doesn't fix is usually taken from those bands, and is only rough.", "Coordinates of k are in the reciprocal axes of the conventional cell."], "structure": {"cell": {"a": 5.489, "b": 5.461, "c": 4.063, "beta": 128.28}, "sites": [["Ca", "2a", 0, 0, 0], ["C", "4i", 0.3946, 0, 0.8058]], "relaxed_in": "r²SCAN", "starting_structure": "a calculated one from the Materials Project"}, "values": {"band_gap_eV": 2.68, "gap_type": "indirect", "valence_top_at": "near k = (0.04, 0, 0.41)", "conduction_bottom_at": "zone-boundary point k = (1, 0, −0.5)", "least_direct_gap_eV": 3.83, "least_direct_gap_at": "zone-boundary point k = (1, 0, −0.5)", "band_gap_with_spin_orbit_eV": 2.68}, "ground_state": {"method": "r²SCAN", "program": "dft", "energy_above_hull_meV_per_atom": 94, "band_gap_eV": 1.73, "magnetic_order": "none"}, "notes_on_the_results": {"notes": ["Spin–orbit coupling doesn't change the gap in r²SCAN on this structure, and so is taken not to change HSE06's.", "The remaining notes are on the crystal's structure and ground state.", "The crystal's relaxation began in space group P-1 with 6 atoms in the primitive cell, and ended within 0.03 Å of the higher symmetry of space group C2/m."]}, "run_times": {"this_property": ["HSE06 single point with band energies (3 atoms, 6×6×6 k-mesh, bands at 2 k-points): 7 s on 16 vCPUs (AMD EPYC).", "r²SCAN+SOC single point with band energies (3 atoms, 6×6×6 k-mesh, with a search for the band edges over many further k-points): 7 s on 4 vCPUs (AMD EPYC).", "Together these used 2.3 vCPU-minutes.", "Of these, the runs added for a study of the band edges with spin–orbit coupling (methods run: r²SCAN+SOC) used 28 vCPU-seconds.", "A calculation may also rest on runs that weren't added for it."]}}